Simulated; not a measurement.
{"formula": "SrMoO4", "space_group": "I4_1/a", "property": "the optical frequencies, with the atoms that move in each", "method": {"name": "lattice dynamics at Γ, starting from the crystal as relaxed in r²SCAN+D4", "program": "our DFT code", "run_in": "r²SCAN+D4", "as_run": ["Our DFT code calculated the vibrations at Γ from displacements in r²SCAN+D4, for the relaxed crystal."], "in_general": "The harmonic frequencies at the zone centre of the primitive cell are calculated in the ground state's own method and magnetic order, for a metal or an insulator. They leave out the longitudinal shift, anharmonicity and the rest of the zone, so they can't show that a crystal is stable. Against 15 or more crystals' measurements, r²SCAN's and HSE06's highest frequency was typically 2 or 3% off, more if soft. Our DFT code gives the force constants, or VASP the forces on displaced atoms, from which our own scripts take them. The scripts impose the crystal's symmetry and the acoustic sum rule, and find the modes."}, "notes": ["Our DFT code calculated the vibrations at Γ from displacements in r²SCAN+D4, for the relaxed crystal."], "structure": {"origin_choice": 2, "cell": {"a": 5.394, "c": 11.933}, "sites": [["Sr", "4a", 0, 0.25, 0.125], ["Mo", "4b", 0, 0.25, 0.625], ["O", "16f", 0.1391, 0.0136, 0.7068]], "relaxed_in": "r²SCAN+D4", "starting_structure": "a measured one from the Crystallography Open Database"}, "values": {"lowest_optical_vibration_at_Γ_in_cm⁻¹": 97, "highest_vibration_at_Γ_without_the_longitudinal_shift_in_cm⁻¹": 905}, "notes_on_the_results": {"notes": ["Optical vibrations at Γ in cm⁻¹, each with the element that has the largest share of its kinetic energy: 97 (63% Mo), 117 (×2, 59% Sr), 131 (×2, 77% O), 145 (×2, 38% Mo), 157 (63% Sr), 168 (85% Sr), 170 (×2, 43% Sr), 192 (100% O), 238 (100% O), 243 (×2, 87% O), 264 (86% O), 321 (×2, 85% O), 328 (100% O), 333 (99% O), 374 (94% O), 386 (×2, 92% O), 405 (100% O), 406 (97% O), 797 (82% O), 804 (×2, 79% O), 813 (×2, 78% O), 852 (78% O), 904 (100% O), 905 (100% O). In a polar crystal these are the transverse frequencies.", "Each element's frequency in cm⁻¹, if one of its atoms moved in every primitive cell, all in step, with the other atoms held, as a root mean square over sites and directions: Sr 139, Mo 402 and O 509. The root mean square of all the frequencies at Γ, with the three acoustic ones as zero, is 451 cm⁻¹."]}, "run_times": {"this_calculation": ["Our DFT code, r²SCAN+D4 finite-difference Γ-point phonons with their ground state (12 atoms, 75 k-points): 3.4 min on 16 vCPUs (Intel Xeon)."]}}